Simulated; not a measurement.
{"formula": "CaZn3V4O12", "space_group": "P-1", "property": "effective masses", "method": {"name": "r²SCAN+U without spin–orbit coupling or phonons, as the bare bands' conductivity masses, averaged over each edge's carriers at 300 K", "program": "The DFT code and BoltzTraP2 26.3.1"}, "notes": ["A carrier's mass is the harmonic mean over directions.", "The distance to the next band is the least at one k-point, among the states within 0.1 eV of the edge.", "A density-of-states mass is that of one band with both spins which would hold as many carriers.", "The moments are held in their order, which a real crystal may have lost at 300 K. Another order, even of nearly the same energy, can halve or double a heavy mass.", "These masses can depend strongly on the U, and with the same U two codes differed by a quarter in one of our tests. Real carriers in such a crystal may hop as small polarons, which are left out.", "Coordinates of k are in the reciprocal axes of the conventional cell.", "The remaining notes are on the crystal's structure and ground state.", "The crystal's structure is within 0.1 Å of space group R-3.", "r²SCAN+U can choose the wrong magnetic order, or give one to a crystal that really has none.", "A U can give moments to a compound with one d electron that really has none, as it does the metal SrVO₃, and VO₂, whose ions really pair.", "With a U, an order of the d orbitals can distort a crystal far more than it really does."], "caution": "Some of these results are doubtful; see the notes after them.", "values": {"electron_mass_mₑ": 3.7, "electron_masses_by_direction_mₑ": {"at 26° from the normal to the ab plane": 2.6, "at 18° from [1−1−1]": 3.4, "at 11° from [11−1]": 7.5}, "electron_density_of_states_mass_mₑ": 2.1, "effective_density_of_conduction_states_at_300_K_per_cm3": 7.6e+19, "conduction_bottom_at": "zone-boundary point k = (0.5, 0.5, −0.5)", "distance_to_the_next_conduction_band_of_its_spin_eV": 0.01, "distance_to_the_conduction_bottom_of_the_other_spin_eV": 0.41, "hole_mass_mₑ": 5.1, "hole_masses_by_direction_mₑ": {"at 22° from the normal to the ac plane": 3.6, "at 18° from [101]": 6.0, "at 27° from c": 6.8}, "hole_density_of_states_mass_mₑ": 4.6, "effective_density_of_valence_states_at_300_K_per_cm3": 2.4e+20, "valence_top_at": "near k = (0.1, 0.19, −0.05)", "distance_to_the_next_valence_band_of_its_spin_eV": 0.13, "distance_to_the_valence_top_of_the_other_spin_eV": 1.22}, "structure": {"cell": {"a": 6.355, "b": 6.359, "c": 6.374, "alpha": 109.54, "beta": 109.45, "gamma": 109.22}, "sites": [["Ca", "1a", 0, 0, 0], ["Zn", "1e", 0.5, 0.5, 0], ["Zn", "1f", 0.5, 0, 0.5], ["Zn", "1g", 0, 0.5, 0.5], ["V", "1b", 0, 0, 0.5], ["V", "1c", 0, 0.5, 0], ["V", "1d", 0.5, 0, 0], ["V", "1h", 0.5, 0.5, 0.5], ["O", "2i", 0.1063, 0.2888, 0.7994], ["O", "2i", 0.185, 0.4822, 0.3021], ["O", "2i", 0.1995, 0.8907, 0.7101], ["O", "2i", 0.2887, 0.7977, 0.1042], ["O", "2i", 0.3033, 0.181, 0.4834], ["O", "2i", 0.4808, 0.3034, 0.1828]], "relaxed_in": "r²SCAN+U (U = 1 eV on V)", "starting_structure": "a calculated one from the Open Quantum Materials Database"}, "ground_state": {"method": "r²SCAN+U", "program": "dft", "energy_above_hull_meV_per_atom": 67, "magnetic_order": "ferromagnetic"}, "notes_on_the_results": {"notes": ["The gap of these bands, 0.69 eV, is well under HSE06's, 2.09, but HSE06 can overstate the gaps of such compounds, so either may be the nearer.", "The remaining notes are on the crystal's structure and ground state.", "The crystal's relaxation began in space group Im-3 with 20 atoms in the primitive cell, and didn't keep that symmetry."], "on_the_method": {"known_error": "We have no test on magnets or on bands as narrow as its electrons' and holes', whose masses depend strongly on the functional and the U, and whose real carriers often hop as small polarons."}}, "run_times": {"this_property": ["r²SCAN+U single point with band energies, 6 runs (20 atoms, 320 k-points, spin-polarised): from 35 s (bands at 1 k-point) to 80 s (bands at 320 k-points) on 16 vCPUs (AMD EPYC), summing to 5.8 min.", "BoltzTraP2, band interpolation and Boltzmann transport (20 atoms, 11 bands, 607 irreducible k-points): 15 s on 4 vCPUs (AMD EPYC).", "Together these used 94 vCPU-minutes."]}}